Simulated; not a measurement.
{"property": "formation energy and charge levels of a defect in a 2D semiconductor or insulator", "host": "monolayer GaSe (GaSe type)", "formula": "GaSe", "defect": "Sn on a site of Ga beside a vacancy on a site of Se", "symbol": "Sn_Ga–v_Se", "series": ["Atoms on a site of Ga, beside a vacancy on a site of Se, in monolayer GaSe, with what is put in changing", "Monolayers with Sn on the site of a cation beside a vacancy on the site of an anion, with the host changing"], "method": "Plane-wave PAW DFT in our DFT code, on a free-standing monolayer that repeats only in its plane, with no symmetry and no vibrations. r²SCAN+rVV10 made 71 rough relaxations in a cell of 48 sites at one k-point, from different sites, remade bonds, random moves and net spins, and from the lowest neutral shapes among 120 relaxations in a learned potential. The search had no starts from the learned potential PET-MAD. In 3,051 other cases its starts gave a neutral form over 0.1 eV (4% of a typical gap) below the other first starts' in 1.0%, and such a form of another defect in 2.4%. That test covered only neutral states. r²SCAN+rVV10 relaxed the lowest few at each charge in the main cell of 144 sites at Γ, and HSE06, which has no dispersion here, relaxed the lowest few of those, and each charge's shape at the next. r²SCAN+rVV10 also tried HSE06's lowest. rev-vdW-DF2 relaxed only r²SCAN+rVV10's lowest, or failing that HSE06's. Each of these three functionals has its own lattice, which is held. Forces were brought under 0.025 eV/Å. The charges from −2 to +2 were tried. The screened hybrid is a single point on HSE06's structure. It is r²SCAN with a share of exact exchange that follows the sheet's calculated screening, from 13% at short range to 100% at long range. Spin–orbit coupling is only in the values that name it, which are single points with any moment along the normal. Each listed charge's lowest state in the main cell was tested by our DFT code's search for lower electronic states. A charged cell is corrected to a lone defect by our own form of the dielectric-slab correction (after Komsa and others, Phys. Rev. X 4, 031044), with r²SCAN+rVV10's static polarisabilities and the far atoms' potentials.", "lab_check_and_known_error": "This kind missed its lab check for levels, sites and ionisation energies, and passed it for the type of doping. The levels were measured by tunnelling in Mo and W dichalcogenides on substrates, while these sheets are free, and are themselves uncertain by 0.1 to 0.35 eV. With spin–orbit shifts added, HSE06's one-electron levels missed 21 measured depths by 0.30 eV on average (14% of the gap, against a mark of 10%), mostly by being shallower, and ordered 87% of clearly different pairs rightly. Its charge transition levels missed 12 by 0.29 eV (15%), the screened hybrid's by 0.27 (14%), and both ordered only 55% rightly. HSE06 had the measured type of doping in 24 of 26 cases, and the site, shape or spin in 10 of 14, some of them measured on thicker crystals, and two hosts' ionisation energies missed by 3% on average. Before doubtful measurements were set aside those were 25 of 29, 10 of 15 and, for three hosts, 6%. No formation energy was checked against a measurement. In r²SCAN+rVV10, and mostly in Mo and W dichalcogenides, a cell about twice as large moved formation energies and levels by 0.02 eV on average (under 1% of the mean energy or gap), though a shallow carrier's can move by 0.2. In that functional VASP repeated 49 formation energies to 0.02 eV on average (0.7% of their mean size), and 99 levels to under 0.01 eV (0.3% of the gap). In 59 cases from across this kind, a search with three times the starts found an HSE06 state that was over 0.1 eV lower (4% of a typical gap) at 10 of 195 charges, by up to 0.85 eV, though at none in a Mo or W dichalcogenide.", "definitions": "A defect counts as named while its guests stay near their sites and no other atom leaves its own by most of a bond. Other defects of the same atoms, such as swaps, weren't searched in full. Charge transition levels are thermodynamic, between the lowest shapes and spins found at each charge, and include the weakly screened energy of charging a sheet in vacuum. Of the band gaps, only the screened hybrid's and G₀W₀'s have that energy too, so a level just beyond another method's edge (a negative depth) can be inside a free sheet's gap. The screened hybrid's depths can be a few tenths of an eV too large, as its gap is mostly wider than G₀W₀'s and lacks spin–orbit coupling. A substrate or a dielectric would narrow the gap, and make donors and acceptors shallower. A carrier spreads over the cell if its mean weight on the outer half of the atoms is over 60% of that on all. A charge that is only such a carrier isn't counted, and a method that doesn't hold a charge has no value for its levels. A defect that is positive at mid-gap acts as a donor, and one that is negative as an acceptor, while a neutral one may still be a deep trap. There two charges are given where a level lies within 0.1 eV, and a neutral defect's spread carrier counts as given up. The screening length is 2π times the in-plane polarisability. One-electron levels are Kohn–Sham eigenvalues above that method's valence band, aligned by the far atoms with no charge correction. They're among the ten bands on either side of the last filled one, less those that spread over the cell. Without spin or spin–orbit coupling each holds two electrons. HSE06's solid reservoirs have r²SCAN+rVV10's cells, which are scaled to its own minimum unless they hold layers, chains or molecules. In a limit that is rich in one of the host's elements, the monolayer sets the other's, and no further compound is considered. A method in which the monolayer is unstable against its elements has no such limits. Heights count from the bent sheet, and nearest atoms are in Å from the defect's middle, with z along the normal. Moments are Hirshfeld's. A small v is a vacancy.", "notes": ["At the charge +2, r²SCAN+rVV10 didn't hold a further hole at the defect.", "In the screened hybrid the charge -2 is stable over less than 0.15 eV, which is within the method's error."], "host_values": {"lattice_constants_Å": {"HSE06": [3.776], "r²SCAN+rVV10": [3.751], "rev-vdW-DF2": [3.793]}, "bonds_in_HSE06_Å": {"Ga–Ga": [2.46], "Ga–Se": [2.47]}, "band_gap_eV": {"HSE06": 2.85, "screened hybrid": 3.74, "r²SCAN+rVV10": 2.59, "rev-vdW-DF2": 1.86, "r²SCAN+rVV10 with spin–orbit coupling": 2.57, "G₀W₀ from r²SCAN, on HSE06's structure": 3.68}, "valence_band_from_the_vacuum_eV": {"HSE06": -6.31, "screened hybrid": -6.79, "r²SCAN+rVV10": -6.08, "rev-vdW-DF2": -6.02, "r²SCAN+rVV10 with spin–orbit coupling": -6.06}, "static_screening_length_in_r²SCAN+rVV10_Å": 37.5, "carriers_trapped_by_the_perfect_sheet": {"about": "In the same cells and methods, the sheet with no defect was searched for a pair of holes or of electrons that traps itself, from joined atoms and broken bonds, and in HSE06 for a single carrier, from a few distortions. A positive depth means that they are lower trapped than in the band, and a negative one that the state is metastable. No barrier to trapping was calculated, and none of this was checked against a measurement.", "states": [{"carriers": "two electrons", "structure_in_HSE06": "One Ga lies 0.44 Å inwards and 0.91 Å sideways from a site of Ga, with 2 Ga at 2.42 and 2.65 Å and 2 Se at 2.49 Å. From it, that site's other neighbours are 1 Se at 3.48 Å. One Ga lies 0.45 Å inwards and 0.92 Å sideways from a site of Ga, with 2 Ga at 2.42 and 2.65 Å and 2 Se at 2.48 and 2.50 Å. From it, that site's other neighbours are 1 Se at 3.50 Å. Those two sites are 4.51 Å apart.", "transition": "(0/-2)", "below_the_conduction_band_eV": {"HSE06": -0.55, "screened hybrid": -0.11, "r²SCAN+rVV10": -0.57}}, {"carriers": "a hole", "structure_in_HSE06": "No bond is made or broken. The largest moment is 0.08 μB, on Se.", "transition": "(+1/0)", "above_the_valence_band_eV": {"HSE06": -0.27, "screened hybrid": 0.17}}, {"carriers": "two holes", "structure_in_HSE06": "Of the host's atoms, these have drawn apart: Ga–Ga from 2.46 to 4.26 Å.", "transition": "(+2/0)", "above_the_valence_band_eV": {"HSE06": -0.57, "screened hybrid": -0.21, "r²SCAN+rVV10": -0.91}}]}, "formation_energy_eV_per_formula_unit": {"HSE06": -1.42, "r²SCAN+rVV10": -1.26, "rev-vdW-DF2": -1.06}}, "formation_energy_when_neutral_eV": {"from α-Sn, solid Ga (Cmce) and solid Se (P3_121)": {"HSE06": 3.42, "r²SCAN+rVV10": 3.24, "rev-vdW-DF2": 2.81}, "on the two limits": "They are lower bounds, since a guest's own compounds with the host's elements may form first, which can raise them by several eV.", "Ga-rich, with Sn from α-Sn": {"HSE06": 2.0, "r²SCAN+rVV10": 1.98, "rev-vdW-DF2": 1.75}, "Se-rich, with Sn from α-Sn": {"HSE06": 2.0, "r²SCAN+rVV10": 1.98, "rev-vdW-DF2": 1.75}}, "energy_to_part_it_into_its_two_neutral_defects_eV": {"HSE06": 1.47, "r²SCAN+rVV10": 1.48, "rev-vdW-DF2": 1.19}, "charge_with_the_Fermi_level_at_mid_gap": {"HSE06": "0", "screened hybrid": "0", "r²SCAN+rVV10": "0", "rev-vdW-DF2": "0"}, "charges_stable_within_the_gap": {"HSE06": [1, 0, -1], "screened hybrid": [1, 0, -1, -2]}, "charge_transition_levels": [{"transition": "(+1/0)", "from_the_vacuum_eV": {"HSE06": -5.18, "screened hybrid": -5.3, "r²SCAN+rVV10": -5.28, "rev-vdW-DF2": -5.28, "r²SCAN+rVV10 with spin–orbit coupling": -5.28}, "above_the_valence_band_eV": {"HSE06": 1.13, "screened hybrid": 1.49, "r²SCAN+rVV10": 0.8, "rev-vdW-DF2": 0.74, "r²SCAN+rVV10 with spin–orbit coupling": 0.78}, "below_the_conduction_band_eV": {"HSE06": 1.72, "screened hybrid": 2.25, "r²SCAN+rVV10": 1.79, "rev-vdW-DF2": 1.13, "r²SCAN+rVV10 with spin–orbit coupling": 1.79}}, {"transition": "(0/-1)", "from_the_vacuum_eV": {"HSE06": -4.54, "screened hybrid": -4.59, "r²SCAN+rVV10": -4.51, "rev-vdW-DF2": -4.64, "r²SCAN+rVV10 with spin–orbit coupling": -4.52}, "above_the_valence_band_eV": {"HSE06": 1.77, "screened hybrid": 2.2, "r²SCAN+rVV10": 1.57, "rev-vdW-DF2": 1.38, "r²SCAN+rVV10 with spin–orbit coupling": 1.54}, "below_the_conduction_band_eV": {"HSE06": 1.07, "screened hybrid": 1.54, "r²SCAN+rVV10": 1.02, "rev-vdW-DF2": 0.48, "r²SCAN+rVV10 with spin–orbit coupling": 1.03}}, {"transition": "(-1/-2)", "from_the_vacuum_eV": {"HSE06": -3.08, "screened hybrid": -3.17, "r²SCAN+rVV10": -3.06, "rev-vdW-DF2": -3.28, "r²SCAN+rVV10 with spin–orbit coupling": -3.06}, "above_the_valence_band_eV": {"HSE06": 3.23, "screened hybrid": 3.62, "r²SCAN+rVV10": 3.02, "rev-vdW-DF2": 2.73, "r²SCAN+rVV10 with spin–orbit coupling": 3.0}, "below_the_conduction_band_eV": {"HSE06": -0.39, "screened hybrid": 0.11, "r²SCAN+rVV10": -0.43, "rev-vdW-DF2": -0.87, "r²SCAN+rVV10 with spin–orbit coupling": -0.43}, "notes_on_the_results": {"caution": ["In HSE06 the perfect sheet's own level for trapped electrons is deeper than this one or within 0.2 eV of it, so in this step the defect holds them little better, if at all."]}}], "agreement_of_the_methods": "HSE06, r²SCAN+rVV10 and rev-vdW-DF2 agree on the sign of the formation energy from the elements, and span 0.61 eV, or 18% of the largest. HSE06, screened hybrid, r²SCAN+rVV10 and rev-vdW-DF2 agree on its charge at mid-gap. From the vacuum, the 4 functionals' (+1/0) levels span 0.12 eV, or 4% of HSE06's gap. From the vacuum, the 4 functionals' (0/-1) levels span 0.13 eV, or 5% of HSE06's gap. From the vacuum, the 4 functionals' (-1/-2) levels span 0.22 eV, or 8% of HSE06's gap.", "states": [{"charge": 1, "method": "HSE06", "net_spin_μB": 0, "structure": "One Sn lies 0.09 Å outwards and 0.59 Å sideways from a site of Ga, with 1 Ga at 2.66 Å and 2 Se at 2.68 Å. A site of Se is empty, and around it Ga–Ga is 4.02 Å, against 3.78 Å in the perfect sheet. The two sites are 2.46 Å apart.", "Bader_charges_e": ["Sn +0.46"], "one_electron_levels_in_the_gap_eV": {"HSE06": ["0.03: filled, 55% on Se, 35% on Ga, 10% on Sn", "1.98: empty, 53% on Ga, 33% on Se, 15% on Sn", "2.20: empty, 53% on Ga, 35% on Se, 13% on Sn"], "r²SCAN+rVV10 with spin–orbit coupling": ["1.46 (×2): empty", "1.79 (×2): empty"]}, "charge_correction_eV": 0.73, "nearest_atoms": ["Sn 0.01 -0.80 1.23", "Se -1.87 -2.37 2.32", "Se 1.86 -2.38 2.33", "Ga -0.01 -1.40 -1.37", "Ga 1.98 1.87 1.05", "Ga -2.03 1.91 1.03", "Se 1.83 3.95 2.31", "Se -1.86 3.97 2.32", "Ga -1.87 -4.60 1.19", "Ga 1.85 -4.61 1.19", "Se 3.73 0.79 2.33", "Se -3.75 0.80 2.33", "Ga -3.81 -1.39 1.17", "Ga 3.80 -1.40 1.18"]}, {"charge": 0, "method": "HSE06", "net_spin_μB": 1, "structure": "One Sn lies 0.87 Å sideways from a site of Ga, with 3 Ga at 2.66 and 2.93 (×2) Å and 2 Se at 2.81 Å. A site of Se is empty, and around it Ga–Ga is 3.85 Å, against 3.78 Å in the perfect sheet. The two sites are 2.46 Å apart.", "largest_moments_μB": ["Sn 0.17", "Ga 0.16", "Ga 0.16", "Se 0.06", "Se 0.06", "Ga 0.06", "Ga 0.06"], "Bader_charges_e": ["Sn +0.41"], "one_electron_levels_in_the_gap_eV": {"HSE06": ["0.04: up, filled, 59% on Se, 35% on Ga, 6% on Sn", "1.04: up, filled, 48% on Ga, 38% on Se, 15% on Sn", "2.34: up, empty, 43% on Ga, 38% on Se, 20% on Sn", "0.09: down, filled, 54% on Se, 35% on Ga, 11% on Sn", "1.80: down, empty, 50% on Ga, 34% on Se, 16% on Sn", "2.50: down, empty, 44% on Ga, 38% on Se, 18% on Sn"], "r²SCAN+rVV10 with spin–orbit coupling": ["0.05 (×2): filled", "0.89: filled", "1.41: empty", "1.97: empty", "2.10: empty"]}, "nearest_atoms": ["Sn 0.00 -0.66 1.20", "Se 1.84 -2.45 2.34", "Se -1.84 -2.45 2.34", "Ga 1.93 1.55 1.07", "Ga -1.92 1.55 1.07", "Ga 0.00 -1.40 -1.35", "Se 1.84 3.74 2.27", "Se -1.84 3.74 2.27", "Ga 1.85 -4.68 1.25", "Ga -1.85 -4.68 1.25", "Ga 3.80 -1.53 1.21", "Ga -3.80 -1.53 1.22", "Se 3.82 0.66 2.34", "Se -3.82 0.66 2.34"]}, {"charge": -1, "method": "HSE06", "net_spin_μB": 0, "structure": "One Sn lies 0.05 Å outwards and 1.10 Å sideways from a site of Ga, with 3 Ga at 2.65 and 2.72 (×2) Å and 2 Se at 2.97 and 3.01 Å. A site of Se is empty, and around it Ga–Ga is 3.90 Å, against 3.78 Å in the perfect sheet. The two sites are 2.46 Å apart.", "Bader_charges_e": ["Sn +0.34"], "one_electron_levels_in_the_gap_eV": {"HSE06": ["0.06 (×2): filled, 64% on Se, 35% on Ga", "0.18: filled, 56% on Se, 34% on Ga, 10% on Sn", "1.10: filled, 46% on Ga, 38% on Se, 15% on Sn", "2.54: empty, 39% on Ga, 37% on Se, 24% on Sn"], "r²SCAN+rVV10 with spin–orbit coupling": ["0.05 (×4): filled", "0.17 (×2): filled", "1.04 (×2): filled", "2.17 (×2): empty"]}, "charge_correction_eV": 0.72, "nearest_atoms": ["Sn -0.01 -0.54 1.25", "Se -1.84 -2.57 2.41", "Se 1.87 -2.59 2.42", "Ga 1.95 1.35 1.12", "Ga -1.95 1.36 1.10", "Ga 0.01 -1.43 -1.24", "Se 1.86 3.61 2.27", "Se -1.85 3.61 2.27", "Ga -1.85 -4.76 1.32", "Ga 1.88 -4.77 1.32", "Ga 3.79 -1.65 1.28", "Ga -3.77 -1.64 1.27"]}, {"charge": -2, "method": "HSE06", "net_spin_μB": 1, "structure": "One Sn lies 0.83 Å inwards and 0.94 Å sideways from a site of Se, with 3 Ga at 2.68 (×2) and 2.70 Å. A site of Ga is empty, and around it Ga–Se is 4.25 Å, against 4.22 Å in the perfect sheet and Se–Se is 3.97 Å, against 3.78 Å in the perfect sheet. The two sites are 2.46 Å apart. The sheet bends by 0.2 Å across the cell.", "largest_moments_μB": ["Sn 0.36", "Ga 0.08", "Ga 0.08", "Se 0.07", "Se 0.07"], "Bader_charges_e": ["Sn +0.26"], "one_electron_levels_in_the_gap_eV": {"HSE06": ["0.09: up, filled, 61% on Se, 34% on Ga", "0.19: up, filled, 65% on Se, 35% on Ga", "0.36: up, filled, 56% on Se, 32% on Ga, 11% on Sn", "1.09: up, filled, 45% on Ga, 38% on Se, 16% on Sn", "1.82: up, filled, 36% on Ga, 35% on Se, 29% on Sn", "0.14: down, filled, 61% on Se, 36% on Ga", "0.20: down, filled, 65% on Se, 34% on Ga", "0.44: down, filled, 54% on Se, 33% on Ga, 13% on Sn", "1.25: down, filled, 45% on Ga, 38% on Se, 17% on Sn", "2.63: down, empty, 39% on Ga, 34% on Se, 27% on Sn"], "r²SCAN+rVV10 with spin–orbit coupling": ["0.09: filled", "0.13: filled", "0.19 (×2): filled", "0.36: filled", "0.42: filled", "1.08: filled", "1.20: filled", "1.74: filled", "2.29: empty"]}, "charge_correction_eV": 2.92, "nearest_atoms": ["Sn 0.00 0.10 1.60", "Ga 0.00 -0.83 -0.93", "Ga 1.91 1.93 1.15", "Ga -1.91 1.93 1.15", "Se -1.98 -2.20 2.57", "Se 1.99 -2.20 2.57", "Se -1.86 4.19 2.29", "Se 1.86 4.19 2.30", "Ga 1.91 -4.29 1.41", "Ga -1.90 -4.29 1.42", "Ga -3.77 -1.16 1.35", "Ga 3.77 -1.16 1.35"]}], "lowest_neutral_shapes_of_the_search": [{"method": "r²SCAN+rVV10, roughly, in the small cell", "above_the_lowest_eV": 0.0, "net_spin_μB": 1, "structure": "One Sn lies 0.07 Å outwards and 0.86 Å sideways from a site of Ga, with 3 Ga at 2.64, 2.89 and 2.92 Å and 2 Se at 2.81 and 2.83 Å. A site of Se is empty, and around it Ga–Ga is 3.79 Å, against 3.75 Å in the perfect sheet. The two sites are 2.45 Å apart."}, {"method": "r²SCAN+rVV10, roughly, in the small cell", "above_the_lowest_eV": 0.2, "net_spin_μB": 1, "structure": "One Sn lies 0.14 Å outwards and 0.51 Å sideways from a site of Ga, with 2 Se at 2.68 and 2.70 Å and 2 Ga at 2.68 and 3.00 Å. A site of Se is empty, and around it Ga–Ga is 3.13 Å, against 3.75 Å in the perfect sheet. The two sites are 2.45 Å apart."}], "run_times": ["r²SCAN+rVV10 single point in our DFT code (48 atoms): 17 s on 4 vCPUs (AMD EPYC).", "r²SCAN+rVV10 rough relaxations of the search, up to eight in turn, in our DFT code, 16 runs (47 atoms): 61 to 1,556 s each on 4 vCPUs (AMD EPYC 9755).", "relaxations with a learned potential, and not DFT (47 atoms): 6 s on one shared H100.", "r²SCAN+rVV10 single point in our DFT code, 6 runs (143 to 144 atoms): 64 to 285 s each on 16 vCPUs (AMD EPYC, AMD EPYC 9755).", "r²SCAN+rVV10 relaxation in our DFT code, 8 runs (143 atoms): 200 to 982 s each on 16 vCPUs (AMD EPYC 9755).", "HSE06 single point in our DFT code (144 atoms): 14 s on one H200.", "HSE06 relaxation in our DFT code, 10 runs (143 atoms): 14 to 29 s each on one H100.", "HSE06 search for a lower electronic state in our DFT code, 4 runs (143 atoms): 41 to 56 s each on one H100.", "r²SCAN+rVV10 search for a lower electronic state in our DFT code, 4 runs (143 atoms): 360 to 727 s each on 16 vCPUs (AMD EPYC 9755, Intel Xeon 6975P-C).", "screened hybrid single point in our DFT code (144 atoms): 48 s on one H200.", "screened hybrid single point with a search for a lower electronic state in our DFT code, 4 runs (143 atoms): 64 to 147 s each on one H100.", "rev-vdW-DF2 single point in our DFT code (144 atoms): 47 s on 16 vCPUs (AMD EPYC).", "rev-vdW-DF2 relaxation with a search for a lower electronic state in our DFT code, 4 runs (143 atoms): 178 to 572 s each on 16 vCPUs (AMD EPYC 9755).", "r²SCAN+rVV10 spin–orbit single point in our DFT code (144 atoms): 16 s on one H200.", "r²SCAN+rVV10 spin–orbit single point with a search for a lower electronic state in our DFT code, 4 runs (143 atoms): 19 to 52 s each on one H100."]}